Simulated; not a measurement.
{"formula": "Zr5CdPb3", "space_group": "P6_3/mcm", "property": "relaxed structure and formation energy", "method": {"name": "r²SCAN", "program": "dft", "known_error": "On alloys and other crystals with few anions or none in our tests, it missed measured formation enthalpies by 0.05 eV per atom and volumes by 1.5% on average. Its competing phases and elements may have used any of our builds. Put on one zero, their energies agreed within 0.13 meV per atom in nine of ten, but about one magnetic run in fifty ended in another state."}, "notes": ["A learned potential took the relaxation's first steps, and DFT finished it. No distortion of lower symmetry was looked for, except any that an order of spins or orbitals brings, so the crystal may be unstable against one.", "The values with spin–orbit coupling rest on a further run, with no atom moved. All the others leave it out.", "The hull is built from a list of measured and predicted phases of these elements, in the same method. Most of those were relaxed by a learned potential and then loosely by DFT, which in a few left the potential's cell as it was.", "In our tests the cohesive energies of 22 transition metals missed by 0.4 eV per atom on average, and a compound carries its elements' errors in proportion.", "Without spin–orbit coupling, which lowers free atoms of Tl, Pb, Bi and Po, the cohesive energy is too high.", "The states at the Fermi level are averaged over about 0.1 eV.", "A label such as Zr1 counts that element's sites, in the structure's order.", "The formation energy is relative to ω-Zr (lower in r²SCAN than its usual form), hcp Cd and fcc Pb.", "Our list of phases has no other structure of this formula, so none was compared."], "structure": {"cell": {"a": 8.876, "c": 5.995}, "sites": [["Zr", "4d", "1/3", "2/3", 0], ["Zr", "6g", 0.2808, 0, 0.25], ["Cd", "2b", 0, 0, 0], ["Pb", "6g", 0.6208, 0, 0.25]], "relaxed_in": "r²SCAN", "before_relaxation": {"source": "a calculated one from the Materials Project", "space_group": "P6_3/mcm", "cell": {"a": 8.875, "c": 6.006}, "sites": [["Zr", "4d", "1/3", "2/3", 0], ["Zr", "6g", 0.2802, 0, 0.25], ["Cd", "2b", 0, 0, 0], ["Pb", "6g", 0.6204, 0, 0.25]]}}, "values": {"formation_energy_eV_per_atom": -0.355, "energy_above_hull_meV_per_atom": 0, "cohesive_energy_eV_per_atom": 4.57, "band_gap_eV": 0.0, "states_at_fermi_level_per_eV_per_atom": 0.67, "unenhanced_sommerfeld_coefficient_mJ_per_K2_per_mol_of_atoms": 1.58, "density_g_per_cm3": 9.66, "volume_Å3_per_atom": 22.72, "magnetic_order": "none", "formation_energy_with_spin_orbit_eV_per_atom": -0.365, "band_gap_with_spin_orbit_eV": 0.0, "states_at_fermi_level_with_spin_orbit_per_eV_per_atom": 0.67, "dimensions_of_bonding": 3, "is_polar": false, "nearest_neighbours_Å": {"Zr–Cd": 2.91, "Zr–Zr": 3.0, "Zr–Pb": 3.02}, "neighbours": {"Zr1": "8 Zr (2 at 3.00 and 6 at 3.55 Å) and 6 Pb at 3.16 Å", "Zr2": "2 Cd at 2.91 Å, 5 Pb (3 at 3.02 and 2 at 3.12 Å) and 4 Zr at 3.55 Å", "Cd": "6 Zr at 2.91 Å and 2 Cd at 3.00 Å", "Pb": "9 Zr (3 at 3.02, 2 at 3.12 and 4 at 3.16 Å)"}, "shortest_distances_of_other_pairs_Å": {"Cd–Pb": 3.68, "Pb–Pb": 3.69}, "lowest_mixture_of_other_formulas": [{"formula": "Zr5Pb3", "space_group": "P6_3/mcm", "share_of_atoms": 0.676, "formation_energy_eV_per_atom": -0.376, "structure_is_from": "the Materials Project"}, {"formula": "Zr2Cd5Pb", "space_group": "Pbam", "share_of_atoms": 0.178, "formation_energy_eV_per_atom": -0.201, "structure_is_by_analogy": true}, {"formula": "Zr20Pb13", "space_group": "P2/m", "share_of_atoms": 0.147, "formation_energy_eV_per_atom": -0.379, "structure_is_by_analogy": true}], "energy_above_that_mixture_meV_per_atom": -10}, "notes_on_the_results": {"notes": ["The relaxed crystal is itself among the listed phases, one from the Materials Project, and the Materials Project or the COD lists a sample in its space group.", "No lower state came from starting with parallel or opposed spins."]}, "run_times": {"relaxation_and_ground_state": ["r²SCAN single point, 6 runs (18 atoms): from 16 s (96 k-points, light settings) to 31 s (96 k-points, spin-polarised, light settings) on 4 vCPUs (AMD EPYC), summing to 2.6 min.", "r²SCAN single point, 5 runs (18 atoms): from 10 s to 20 s (both of those: 96 k-points, spin-polarised, light settings) on 16 vCPUs (AMD EPYC), summing to 73 s.", "r²SCAN relaxation (18 atoms, 150 k-points, 4 steps): 13 s on 16 vCPUs (AMD EPYC).", "r²SCAN single point with band energies (18 atoms, 175 k-points, bands at 78 k-points): 20 s on 16 vCPUs (AMD EPYC).", "r²SCAN single point with density of states (18 atoms, 80 k-points, 640-point k-mesh for the density of states): 17 s on 16 vCPUs (AMD EPYC).", "r²SCAN+SOC single point with density of states (18 atoms, 80 k-points, 640-point k-mesh for the density of states): 54 s on 16 vCPUs (AMD EPYC).", "Together these used 58 vCPU-minutes."]}}